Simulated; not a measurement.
{"formula": "LiNb13O33", "space_group": "C2/m", "property": "band gap", "method": {"name": "HSE06, without phonons or spin–orbit coupling, but for the values that name the coupling", "program": "dft", "known_error": "In our tests on 25 oxides of early transition metals to which it gave 2 to 4 eV, HSE06 missed the measured gap, mostly an edge of absorption, by 0.4 eV on average, and was usually too wide."}, "notes": ["HSE06's band edges were sought on its k-mesh, at points where the ground state's bands lie at or near their edges, and where its own levels pointed to a narrower gap. So a place that symmetry doesn't fix is usually taken from those bands, and is only rough.", "Coordinates of k are in the reciprocal axes of the conventional cell."], "structure": {"cell": {"a": 22.475, "b": 3.811, "c": 15.458, "beta": 91.85}, "sites": [["Li", "2a", 0, 0, 0], ["Nb", "2d", 0, 0.5, 0.5], ["Nb", "4i", 0.2081, 0, 0.1255], ["Nb", "4i", 0.2754, 0, 0.363], ["Nb", "4i", 0.3448, 0, 0.5957], ["Nb", "4i", 0.3644, 0, 0.0314], ["Nb", "4i", 0.4137, 0, 0.8248], ["Nb", "4i", 0.4295, 0, 0.2714], ["O", "2c", 0, 0, 0.5], ["O", "4i", 0.0709, 0, 0.7467], ["O", "4i", 0.1093, 0, 0.1622], ["O", "4i", 0.152, 0, 0.9969], ["O", "4i", 0.1795, 0, 0.3998], ["O", "4i", 0.2326, 0, 0.2355], ["O", "4i", 0.2493, 0, 0.6375], ["O", "4i", 0.2779, 0, 0.0692], ["O", "4i", 0.3048, 0, 0.4738], ["O", "4i", 0.3188, 0, 0.8892], ["O", "4i", 0.3465, 0, 0.3055], ["O", "4i", 0.3717, 0, 0.7136], ["O", "4i", 0.4006, 0, 0.1341], ["O", "4i", 0.4179, 0, 0.5486], ["O", "4i", 0.4335, 0, 0.9564], ["O", "4i", 0.4652, 0, 0.3801], ["O", "4i", 0.4885, 0, 0.7907]], "relaxed_in": "r²SCAN", "starting_structure": "a calculated one from the Materials Project"}, "values": {"band_gap_eV": 3.18, "gap_type": "indirect", "valence_top_at": "zone-boundary point k = (0.5, 0.5, 0)", "conduction_bottom_at": "zone-boundary point k = (1, 0, 0)", "least_direct_gap_eV": 3.63, "least_direct_gap_at": "near k = (1, 0.45, −0.49)", "band_gap_with_spin_orbit_eV": 3.17}, "ground_state": {"method": "r²SCAN", "program": "dft", "energy_above_hull_meV_per_atom": 22, "band_gap_eV": 2.25, "magnetic_order": "none"}, "notes_on_the_results": {"notes": ["The gap with spin–orbit coupling is HSE06's, less the 0.01 eV that the coupling takes from the gap in r²SCAN on this structure."]}, "run_times": {"this_property": ["HSE06 single point with band energies (47 atoms, 20 k-points, bands at 5 k-points): 2.2 min on 32 vCPUs (Intel Xeon).", "r²SCAN+SOC single point with band energies (47 atoms, 20 k-points, with a search for the band edges over many further k-points): 74 s on 16 vCPUs (AMD EPYC).", "Together these used 91 vCPU-minutes.", "Of these, the runs added for a study of the band edges with spin–orbit coupling (methods run: r²SCAN+SOC) used 20 vCPU-minutes.", "A calculation may also rest on runs that weren't added for it."]}}